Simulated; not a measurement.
{"material": "amorphous Si₅₃Ca₂₇Al₂₀ oxynitride with 23% N", "family": "silicate glasses and oxynitrides", "design": {"base": "Si", "second": "Ca", "second_percent": 27, "third": "Al", "third_percent": 20, "fourth": null, "fourth_percent": 0, "nitrogen": 23}, "nominal_atomic_percent": {"Al": 8.12, "Ca": 10.97, "N": 13.66, "O": 45.72, "Si": 21.53}, "method": "One cell of this glass, which learned potentials quenched from the melt and DFT then relaxed. One cell's values scatter about the glass's. Springs kept the hot anions from pairing. So fast a quench leaves more disorder than a real glass has, and the composition may really crystallise or unmix. VASP then calculated the cells in r²SCAN+rVV10 at one k-point, without spin. A cell counts as relaxed if no force is over 0.15 eV/Å. A learned potential proposes how the ions follow a strain or a field, and directions in which it slides are pinned. That can leave one cell's modulus a fifth too high. The moduli are Voigt's averages, an upper bound. Neighbours are counted within 1.32 times the cation's usual distance to its three nearest anions, and their means are over the cations. The mean bond length averages each kind of bond's median. The formation energy is from the elements' crystals and molecules, whose runs had their own cutoff and k-meshes, with no correction. The electrons' responses are plain r²SCAN's. The spectrum is of independent electrons on a finer mesh, with the empty bands raised by HSE06's shift. Tauc's line is fitted where α is 30,000 to 200,000 per cm, and no gap is given where it ends well below the cells' lowest transitions. The index is at 633 nm, from ε∞ in a finite field, with that spectrum's dispersion.", "check_against_measurements": {"summary": "Against measurements on dense films and bulk glasses of oxides and oxynitrides, this method's mean error, and its root-mean-square error in a change, were: density 1% low and 5% (45 cases); Young's modulus 18% low and 21% (29 cases); index 1% high and 3% (34 cases); dielectric constant κ 3% low and 37% (76 cases); Tauc gap 13% low and 23% (31 cases, and 1 with no value). Over amorphous materials of all sorts, they were 1% high and 2% for 50 bond lengths, and 1% high and 13% for 53 coordination numbers. No formation energy or thermal conductivity was compared.", "properties": {"density": {"bar": "met", "least_change_taken_as_resolved": "12%"}, "Young's modulus": {"bar": "missed, with an error in a change of 21% (23% among films), against a bar of 11% and 64% for predicting no change", "least_change_taken_as_resolved": "26%"}, "refractive index": {"bar": "missed, with an error in a change of 4.1% among films, against a bar of 3.5% and 19% for predicting no change", "least_change_taken_as_resolved": "7%"}, "dielectric constant κ": {"bar": "missed, with an error in a change of 37% (45% among films), against a bar of 15% and 90% for predicting no change", "least_change_taken_as_resolved": "45%"}, "Tauc gap": {"bar": "missed, with an error in a change of 23%, against a bar of 9% and 39% for predicting no change", "least_change_taken_as_resolved": "26%"}, "mean bond length": {"bar": "missed, with an error in a change of 2.7% among films, against a bar of 2% and 22% for predicting no change", "least_change_taken_as_resolved": "4%"}, "mean coordination number": {"bar": "missed, with an error in a change of 13% (15% among films), against a bar of 10% and 69% for predicting no change", "least_change_taken_as_resolved": "17%"}}}, "atoms_in_the_cell": {"Al": 8, "Ca": 11, "N": 14, "O": 46, "Si": 22}, "density_g_per_cm3": 2.859, "youngs_modulus_gpa": 101.243, "mean_coordination": 4.659, "mean_bond_length_angstrom": 1.971, "formation_energy_ev_per_atom": -2.704, "static_dielectric_constant": 8.933, "refractive_index": 1.715, "tauc_gap_ev": 5.446, "bulk_modulus_gpa": 74.79, "shear_modulus_gpa": 39.722, "electronic_dielectric_constant": 2.885, "hse06_gap_between_levels_at_gamma_ev": 4.555, "failures": [], "structure_from_the_learned_potential": {"cubic_cell_side_angstrom": 10.899, "positions_angstrom": {"Al": [[10.016, 7.699, 5.756], [8.744, 4.024, 9.954], [10.787, 4.926, 1.272], [9.633, 2.376, 7.796], [3.106, 5.59, 3.44], [2.181, 10.832, 1.79], [2.639, 8.652, 7.229], [5.577, 2.937, 10.558]], "Ca": [[6.04, 4.113, 7.88], [6.138, 5.383, 4.971], [10.85, 4.0, 4.98], [7.549, 2.31, 2.706], [2.46, 2.982, 10.545], [4.14, 8.869, 3.307], [1.326, 0.476, 7.545], [10.027, 0.672, 0.044], [0.763, 6.134, 8.91], [4.621, 1.688, 5.206], [4.224, 10.208, 10.144]], "N": [[10.0, 5.971, 2.664], [7.181, 4.62, 2.303], [9.244, 5.573, 8.814], [2.799, 1.749, 1.975], [5.999, 8.737, 10.569], [8.372, 8.414, 9.012], [9.05, 2.217, 4.55], [5.503, 1.459, 7.603], [8.524, 3.708, 6.933], [3.027, 2.352, 6.908], [1.289, 10.559, 0.261], [7.836, 7.228, 1.144], [0.315, 8.03, 4.418], [0.284, 2.521, 6.931]], "O": [[5.327, 6.373, 1.077], [7.062, 9.156, 2.962], [5.425, 1.555, 3.001], [6.669, 10.069, 6.737], [3.977, 10.455, 1.647], [2.413, 6.925, 7.393], [9.277, 4.619, 0.561], [8.558, 8.555, 5.325], [1.843, 4.696, 6.257], [4.832, 3.858, 0.94], [1.218, 5.775, 0.382], [4.627, 10.327, 4.968], [4.428, 3.231, 9.239], [8.27, 9.891, 0.472], [4.738, 5.02, 3.279], [9.556, 0.998, 2.278], [1.992, 9.954, 3.327], [0.662, 2.128, 3.662], [2.154, 9.461, 8.728], [6.715, 6.299, 9.705], [7.191, 10.882, 9.2], [10.203, 10.57, 8.68], [10.518, 8.183, 7.349], [2.506, 8.061, 10.774], [5.216, 1.348, 0.349], [0.761, 7.934, 1.73], [2.045, 4.216, 3.373], [7.504, 6.264, 7.204], [1.659, 4.059, 8.777], [3.113, 6.554, 4.879], [9.494, 8.754, 2.561], [6.534, 3.025, 5.323], [9.601, 2.531, 9.522], [2.989, 6.808, 2.204], [10.721, 10.783, 4.579], [0.067, 8.346, 9.839], [1.801, 9.644, 5.995], [0.753, 3.356, 1.318], [7.067, 3.488, 9.903], [4.522, 5.249, 6.64], [8.162, 1.299, 7.019], [3.103, 1.065, 9.22], [7.637, 6.7, 3.756], [9.869, 5.92, 6.008], [4.36, 8.884, 7.186], [5.937, 8.131, 5.087]], "Si": [[5.584, 4.938, 1.874], [1.655, 2.841, 2.58], [1.704, 3.357, 7.297], [6.389, 7.186, 0.179], [1.928, 7.085, 1.042], [10.155, 1.205, 3.76], [10.598, 7.595, 2.896], [8.255, 5.936, 2.289], [8.898, 5.299, 7.142], [4.015, 1.95, 8.203], [0.981, 9.607, 4.563], [7.382, 9.465, 9.986], [3.054, 5.836, 6.342], [8.139, 8.812, 1.718], [9.979, 8.984, 8.642], [4.455, 1.173, 1.807], [5.356, 9.408, 6.051], [7.965, 6.768, 8.777], [6.825, 0.491, 7.678], [7.399, 8.223, 4.307], [8.006, 2.55, 5.787], [1.426, 9.225, 10.195]]}}, "structure_relaxed_by_dft": {"cubic_cell_side_angstrom": 10.863, "positions_angstrom": {"Al": [[9.997, 7.658, 5.737], [8.705, 4.057, 9.962], [10.785, 4.899, 1.29], [9.594, 2.353, 7.808], [3.08, 5.588, 3.438], [2.18, 10.789, 1.795], [2.643, 8.629, 7.217], [5.555, 2.956, 10.532]], "Ca": [[6.019, 4.149, 7.862], [6.106, 5.378, 4.95], [10.807, 3.999, 4.949], [7.511, 2.273, 2.706], [2.49, 3.095, 10.523], [4.199, 8.815, 3.255], [1.341, 0.499, 7.53], [10.008, 0.691, 0.062], [0.773, 6.145, 8.872], [4.607, 1.67, 5.196], [4.213, 10.199, 10.098]], "N": [[9.988, 5.914, 2.68], [7.129, 4.55, 2.234], [9.191, 5.577, 8.808], [2.797, 1.748, 1.98], [5.969, 8.726, 10.553], [8.323, 8.408, 8.963], [9.014, 2.208, 4.545], [5.472, 1.428, 7.573], [8.495, 3.688, 6.94], [3.016, 2.355, 6.874], [1.275, 10.521, 0.281], [7.833, 7.176, 1.08], [0.344, 7.984, 4.409], [0.27, 2.525, 6.924]], "O": [[5.303, 6.361, 1.091], [7.022, 9.086, 2.927], [5.406, 1.552, 3.013], [6.676, 10.006, 6.719], [3.978, 10.426, 1.63], [2.405, 6.903, 7.391], [9.208, 4.704, 0.621], [8.53, 8.471, 5.282], [1.834, 4.686, 6.204], [4.725, 3.87, 0.913], [1.265, 5.709, 0.385], [4.644, 10.27, 4.939], [4.432, 3.248, 9.191], [8.259, 9.857, 0.47], [4.698, 4.982, 3.28], [9.513, 0.977, 2.279], [2.013, 9.914, 3.323], [0.651, 2.114, 3.657], [2.145, 9.447, 8.701], [6.63, 6.299, 9.631], [7.161, 0.005, 9.185], [10.157, 10.56, 8.658], [10.484, 8.154, 7.33], [2.5, 8.023, 10.719], [5.229, 1.368, 0.361], [0.748, 7.873, 1.707], [1.984, 4.24, 3.313], [7.471, 6.24, 7.158], [1.671, 4.088, 8.731], [3.119, 6.562, 4.87], [9.461, 8.695, 2.557], [6.508, 3.04, 5.316], [9.571, 2.574, 9.533], [3.0, 6.809, 2.204], [10.69, 10.733, 4.58], [0.054, 8.319, 9.81], [1.806, 9.615, 5.991], [0.706, 3.292, 1.293], [7.04, 3.521, 9.893], [4.503, 5.233, 6.629], [8.136, 1.296, 7.013], [3.079, 1.107, 9.217], [7.6, 6.613, 3.681], [9.861, 5.884, 6.006], [4.367, 8.829, 7.17], [5.922, 8.054, 5.06]], "Si": [[5.533, 4.91, 1.867], [1.634, 2.822, 2.563], [1.696, 3.356, 7.26], [6.352, 7.167, 0.169], [1.942, 7.052, 1.034], [10.114, 1.183, 3.766], [10.568, 7.542, 2.9], [8.269, 5.821, 2.156], [8.875, 5.275, 7.134], [3.999, 1.96, 8.173], [0.997, 9.562, 4.555], [7.35, 9.448, 9.963], [3.042, 5.828, 6.326], [8.117, 8.749, 1.695], [9.932, 8.967, 8.611], [4.444, 1.177, 1.807], [5.364, 9.34, 6.025], [7.907, 6.767, 8.737], [6.804, 0.475, 7.651], [7.381, 8.124, 4.255], [7.976, 2.55, 5.785], [1.413, 9.203, 10.167]]}}, "run_times": ["melt and quench on the learned potential PET-MAD-S 1.6 (with VASP's single points, to correct its pressure), 6 runs (101 atoms): 5,160 to 8,155 s each on 4 vCPUs (AMD EPYC).", "r²SCAN+rVV10 relaxation in VASP, 6 runs (101 atoms): 236 to 419 s each on 16 vCPUs (AMD EPYC, Intel Xeon).", "r²SCAN response to a field in VASP, 4 runs (101 atoms): 696 to 2,127 s each on 16 vCPUs (AMD EPYC, Intel Xeon).", "r²SCAN+rVV10 force constants in VASP, 4 runs (101 atoms): 647 to 931 s each on 16 vCPUs (AMD EPYC, Intel Xeon).", "r²SCAN+rVV10 elastic constants in VASP, 6 runs (101 atoms): 762 to 1,873 s each on 16 vCPUs (AMD EPYC).", "HSE06 levels in VASP, 4 runs (101 atoms): 127 to 219 s each on 16 vCPUs (AMD EPYC).", "r²SCAN optical spectrum in VASP, 4 runs (101 atoms): 745 to 850 s each on 16 vCPUs (AMD EPYC, Intel Xeon)."]}